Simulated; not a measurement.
{"formula": "NaAu(SO4)2", "space_group": "P2_1/c", "property": "band gap", "method": {"name": "HSE06, without phonons or spin–orbit coupling, but for the values that name the coupling", "program": "dft", "known_error": "In our one test on a compound with trivalent Cu, Ag or Au, the mixed-valent AgO, HSE06's gap was a few tenths of an eV narrower than the measured one, though it often overstates other metals' gaps between d levels."}, "notes": ["If this gap lies between the filled and the empty d levels of Au, excitations within that shell can absorb light far below it.", "HSE06's band edges were sought on its k-mesh, at points where the ground state's bands lie at or near their edges, and where its own levels pointed to a narrower gap. So a place that symmetry doesn't fix is usually taken from those bands, and is only rough.", "The change that spin–orbit coupling makes to the gap is from HSE06 made self-consistent with it.", "Coordinates of k are in the reciprocal axes of the conventional cell."], "values": {"band_gap_eV": 3.52, "gap_type": "indirect, but nearly direct", "valence_top_at": "zone-boundary point k = (0.5, 0, 0)", "conduction_bottom_at": "near k = (0.3, 0.04, −0.52)", "least_direct_gap_eV": 3.53, "least_direct_gap_at": "zone-boundary point k = (0.5, 0, 0)", "band_gap_with_spin_orbit_eV": 3.58, "least_direct_gap_with_spin_orbit_eV": 3.59}, "structure": {"cell": {"a": 4.715, "b": 8.373, "c": 9.165, "beta": 114.73}, "sites": [["Na", "2a", 0, 0, 0], ["Au", "2c", 0, 0, 0.5], ["S", "4e", 0.3968, 0.2093, 0.3868], ["O", "4e", 0.2337, 0.1097, 0.2497], ["O", "4e", 0.2467, 0.7047, 0.0602], ["O", "4e", 0.3185, 0.1233, 0.8709], ["O", "4e", 0.365, 0.1404, 0.5352]], "relaxed_in": "r²SCAN", "starting_structure": "a measured one from the Crystallography Open Database"}, "ground_state": {"method": "r²SCAN", "program": "dft", "energy_above_hull_meV_per_atom": 0, "band_gap_eV": 2.26, "band_gap_with_spin_orbit_eV": 2.29, "magnetic_order": "none"}, "notes_on_the_results": {"notes": ["In hindsight, the test on AgO probably shows no error of HSE06's."]}, "run_times": {"this_property": ["HSE06 single point with band energies, 2 runs (24 atoms): 20 s (12 k-points, bands at 1 k-point) and 44 s (45 k-points, bands at 8 k-points) on 16 vCPUs (AMD EPYC).", "HSE06+SOC single point with band energies (24 atoms, 12 k-points, bands at 1 k-point): 1.8 min on 32 vCPUs (AMD EPYC).", "Together these used 74 vCPU-minutes."]}}